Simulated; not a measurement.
{"formula": "SrAgSbTe3", "space_group": "P2_1/m", "property": "refractive index and optical absorption", "method": {"name": "r²SCAN+rVV10 by independent particles, moved to HSE06's gap, without excitons, local fields, phonons or spin–orbit coupling", "program": "dft", "known_error": "In our tests on 54 crystals with direct gaps over 1.2 eV, it missed the refractive index measured below the gap by 3% on average, while Abbe numbers were about a quarter too high, and absorption near the edge was often only half the measured."}, "notes": ["If p, d or f levels of Sb and Te form a band edge, spin–orbit coupling mixes them, which can brighten a weak or forbidden transition, though not one that parity forbids, and can shrink the spread between polarisations.", "The onsets share the error of HSE06's gap. In our tests on 80 compounds of Cu or Ag, HSE06 missed the measured gap by 0.35 eV on average, and was usually too narrow.", "Coordinates of k are in the reciprocal axes of the conventional cell.", "The remaining notes are on the crystal's structure and ground state.", "r²SCAN+rVV10 puts Cu's and Ag's filled d levels too high, so such a compound's gap is typically 0.6 to 1.1 eV too narrow, and can close.", "With spin–orbit coupling a gap in r²SCAN+rVV10 is usually too narrow, so it needn't be nearer the real one than the gap without."], "caution": "Some of these results are doubtful; see the notes after them.", "values": {"refractive_index_at_long_wavelengths": 3.61, "electronic_permittivity": 13.0, "refractive_index_at_589_nm": 4.67, "refractive_index_at_589_nm_by_polarisation": {"perpendicular to the bc plane": 4.4, "along b": 4.7, "along c": 4.92}, "birefringence_at_long_wavelengths": 0.207, "birefringence_at_589_nm": 0.518, "abbe_number": null, "onset_of_direct_absorption_at_1_per_μm_eV": 1.48, "onset_above_band_gap_eV": 0.37, "onset_of_direct_absorption_at_10_per_μm_eV": 1.83, "direct_absorption_at_589_nm_per_μm": 18, "efficiency_of_an_ideal_solar_cell_0.5_μm_thick_by_direct_absorption_percent": 22.7}, "structure": {"cell": {"a": 8.946, "b": 4.425, "c": 9.771, "beta": 102.9}, "sites": [["Ag", "2e", 0.0739, 0.25, 0.0805], ["Sr", "2e", 0.1842, 0.25, 0.7567], ["Sb", "2e", 0.6702, 0.25, 0.6494], ["Te", "2e", 0.1037, 0.25, 0.383], ["Te", "2e", 0.5672, 0.25, 0.337], ["Te", "2e", 0.7433, 0.25, 0.9798]], "relaxed_in": "r²SCAN+rVV10", "starting_structure": "a calculated one from the Alexandria database"}, "ground_state": {"method": "r²SCAN+rVV10", "program": "dft", "energy_above_hull_meV_per_atom": 42, "magnetic_order": "none"}, "notes_on_the_results": {"notes": ["Every transition is moved up by 0.33 eV, which makes the least direct gap 1.23 eV, as in HSE06. The band gap in HSE06 is 1.11 eV, and without phonons nothing is absorbed between the two.", "The transition across r²SCAN+rVV10's least direct gap, at a point near k = (0.54, 0, −0.24), is weak: its Kane energy 2|p|²/m is 0.04 eV, as a mean over polarisations. The first transition at that point whose mean Kane energy is 1 eV or more lies 0.57 eV higher.", "Some polarisation reaches 1 per μm at 1.42 eV, and at 1.71 eV all of them do, a spread of 0.29 eV. The first polarisation lies at 8° from a and the last perpendicular to the ab plane, 84° apart.", "Up to 8 eV, the mean ε₂, smoothed, has a peak of 23 at 3.0 eV.", "Light of 589 nm lies above the direct gap, so the index there is the real part of a complex one, which we haven't tested and which can change fast with the wavelength. The mean index rises by 0.1037 from 656 to 486 nm, for an Abbe number of 35.4, which doesn't count, since the crystal absorbs at or near those wavelengths.", "Sunlight (AM1.5G) offers 44.0 mA/cm² above the band gap of 1.11 eV, of which a film 500 nm thick on a mirror, with no reflection at its front, absorbs 30.6 by direct transitions. With only the radiative loss of a perfect absorber with that gap, a film's efficiency would be 22.7%.", "Spin–orbit coupling, which is left out, narrows the least direct gap by 0.23 eV, and may move the onsets by as much."]}, "run_times": {"this_property": ["HSE06 single point with band energies (12 atoms, 48 k-points, bands at 3 k-points): 26 s on 32 vCPUs (AMD EPYC).", "HSE06 single point (12 atoms, 48 k-points): 75 s on 32 vCPUs (AMD EPYC).", "r²SCAN+rVV10 single point with independent-particle optics (12 atoms, 80 k-points, 76 empty bands): 62 min on 4 vCPUs (AMD EPYC).", "r²SCAN+rVV10 single point with independent-particle optics (12 atoms, 80 k-points, 1 k-point for the optics, 30 empty bands): 20 s on 16 vCPUs (AMD EPYC).", "Together these used 5.1 vCPU-hours."]}}